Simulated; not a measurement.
{"film": "amorphous InGaZnO₄", "defect": "one added H", "method": "Plane-wave PAW DFT in VASP 6.6.1, with the potentials In_d, Ga_d_GW, Zn, O and H, at 450 eV, in a periodic amorphous cell of about 72 metal atoms, made self-consistent at the one k-point (¼, ¼, ¼). Each run begins with a rough one in PBEsol, which in a charged cell gives a BRMIX warning, as it starts from neutral atoms. Every run is a single point at a structure that r²SCAN relaxed in our DFT code, in a cell that a learned potential had quenched. A defect's structure is a minimum from a search about one site. It needn't be the lowest there, nor its charge the stable one. The cell has one defect for about 100 O, and a uniform background cancels any charge. Its O are matched to the perfect film's by the least movement, which also names any vacant site, and a distance from the defect is from the nearest of that site and its H. r²SCAN and LAK are meta-GGAs, and HSE06 is a screened hybrid. A quadrupole coupling, as NMR sees it, is C_Q = eQV_zz/h, where V_zz is the largest principal value in size of the electric field gradient at the nucleus, with the atoms at rest and no spin. η is that tensor's asymmetry, from 0 to 1, and near 1 the sign of C_Q means little. Q is 2.85783 for ²H, −25.58 for ¹⁷O, 772 for ¹¹⁵In, 107 for ⁷¹Ga and 122 for ⁶⁷Zn, in mb (Pyykkö, Mol. Phys. 116, 1328, 2018), the last good to 8%. The cores are frozen, so their polarisation is left out. The atoms described are any H, any hydroxyl's O, the nearest metal to any H on metal and, where electrons are trapped, the nearby metal or pair of metals whose spheres gain most s electrons in r²SCAN. Beside an H, those must also match the metals that hold the electrons in our DFT code. If that leaves no O or no metal, the most changed one is added, which is that within 4 Å whose 1s level the defect moves most, up or down. In, Ga and Zn count as bonded to O within 2.65, 2.35 and 2.5 Å, and to H within 2.45, 2.2 and 2.25, and H to O within 1.3.", "film's_making": "The film is modelled by 8 cubic, periodic and stoichiometric cells of 168 atoms, with no surface and no hydrogen of their own. A learned potential cooled each from a melt, at 10 K/ps from 1,900 to 700 K, at no pressure. r²SCAN relaxed the cells to zero pressure, though a cube keeps a shear stress of about 1 GPa, and aged them: it put a vacancy (neutral, and +2) or a proton at each O, or a hydride beside each metal atom, relaxed, undid that and relaxed again, and kept any form that was over 0.04 eV lower with no O–O or metal–metal bond. A wider search can still find lower ones. A sputtered or ALD film isn't made so, and its structure may differ.", "known_errors": "Against PySCF's r²SCAN with all electrons in 11 small molecules, the gradients at In, Ga and Zn were on average 10 to 12% too small with the usual potentials, and 2 to 4% with semicore ones, which free the next s and p shells. With either they were about 4% too small at O, and 3% too large at H. In four cells of amorphous InGaZnO₄, semicore potentials raised In's by 10%, Ga's by 9% and Zn's by 4%. No value here is corrected for that. In five defects' cells with the usual potentials, a cutoff of 600 eV or four k-points moved an element's in r²SCAN by under 1% on average. No larger cell was tried, and no second code has repeated a film.", "lab_check": "Against seven measured couplings of Zn, Ga and O in crystalline oxides and hydroxides, r²SCAN's median miss was 20%, which misses our bar of 15%, LAK's 20% and HSE06's 18%. r²SCAN's were 20 to 26% too small at three Ga, 43% at the one Zn, and up to 17% too large at three O. With semicore potentials, which we tried afterwards, its median miss was 18%. We found none at In or H, or in a film.", "series": "Quadrupole couplings: added H atoms in amorphous InGaZnO₄", "cell": {"name": "cell 2, site 164", "atoms_with_no_defect": "In24 Ga24 Zn24 O96", "side_Å": 12.93, "film's_density_g/cm³": 5.84}, "charge": "+1", "hydrogen_is": "a hydroxyl", "atoms_within_4_Å_of_the_defect_or_described_below,_by_their_numbers_in_this_cell,_xyz_in_Å": "H 168: 0.00 0.00 0.00; O 107: 0.05 -0.39 -0.89; O 164: 0.70 0.66 2.01; O 154: -1.58 1.67 0.21; Zn 53: 1.14 -2.04 -0.61; O 149: -1.16 -1.40 1.66; Ga 29: -0.13 2.14 1.31; In 4: 1.13 0.58 -2.50; In 20: -2.23 0.82 -1.70; Zn 66: 2.48 -0.05 1.56; In 12: -2.69 0.11 1.44; O 159: 2.55 -1.84 0.69; O 87: 1.07 3.03 0.24; O 75: -0.64 1.66 -2.91; O 93: 1.79 -1.56 -2.49; O 130: -3.49 -0.31 -0.45; In 11: -0.28 -0.66 3.49; Ga 28: -1.26 -3.16 1.19; O 115: 0.02 -3.65 -0.28; O 109: 3.55 1.53 0.76", "about_this_form": ["The film doesn't go back once this defect is undone, so its changes include a lasting rearrangement."], "nuclei": [{"nucleus": "²H of atom 168", "is": "a hydroxyl's H", "neighbours_(and_how_many_O_each_metal_has)": "nearest O at 0.970 and 2.23 Å; its O has Zn at 2.00 Å (4 O), In at 2.17 Å (5 O)", "C_Q_MHz": {"r²SCAN": 0.285, "LAK": 0.285, "HSE06": 0.286}, "η": {"r²SCAN": 0.02, "LAK": 0.02, "HSE06": 0.02}}, {"nucleus": "¹⁷O of atom 107", "is": "a hydroxyl's O", "neighbours_(and_how_many_O_each_metal_has)": "Zn at 2.00 Å (4 O), In at 2.17 Å (5 O); H at 0.970 Å", "from_the_defect_Å": 0.97, "in_the_perfect_film": "Ga at 1.84 Å (4 O), Zn at 1.95 Å (4 O), In at 2.07 Å (5 O)", "moved_from_there_Å": 0.75, "in_the_perfect_film_in_r²SCAN": {"C_Q_MHz": 4.36, "η": 0.25}, "C_Q_MHz": {"r²SCAN": -5.69, "LAK": -5.92, "HSE06": -5.76}, "η": {"r²SCAN": 0.39, "LAK": 0.34, "HSE06": 0.41}}, {"nucleus": "¹¹⁵In of atom 4", "is": "the most changed metal within 4 Å", "neighbours": "O at 2.00, 2.11, 2.17, 2.24 and 2.25 Å; nearest metal Ga at 3.09 Å", "from_the_defect_Å": 2.81, "in_the_perfect_film": "O at 2.01, 2.07, 2.14, 2.24 and 2.28 Å; nearest metal Ga at 3.07 Å", "moved_from_there_Å": 0.1, "in_the_perfect_film_in_r²SCAN": {"C_Q_MHz": -207, "η": 0.9}, "C_Q_MHz": {"r²SCAN": -265, "LAK": -262, "HSE06": -284}, "η": {"r²SCAN": 0.72, "LAK": 0.72, "HSE06": 0.72}}], "other_atoms_within_4_Å": {"columns": "the atom (and its neighbours), its distance from the defect in Å, C_Q in MHz in the perfect film in r²SCAN, the same here in r²SCAN, LAK and HSE06, and η here in r²SCAN", "rows": ["O 164 (InGaZn) 2.23 4.76 5.22 4.87 5.42 0.66", "O 154 (In2GaZn) 2.31 -2.27 -3.46 -3.27 -3.57 0.86", "Zn 53 (4 O) 2.42 20.0 18.7 19.1 19.1 0.41", "O 149 (In2Ga) 2.46 4.58 -5.07 -4.84 -5.24 0.99", "Ga 29 (4 O) 2.51 11.2 -5.7 -5.8 6.2 0.99", "In 20 (5 O) 2.92 -160 301 297 316 0.54", "Zn 66 (4 O) 2.93 17.8 16.0 16.3 16.3 0.33", "In 12 (6 O) 3.05 -150 -135 -134 -144 0.90", "O 159 (GaZn2) 3.22 5.93 6.39 5.99 6.58 0.48", "O 87 (InGaZn) 3.22 5.36 4.31 3.97 4.53 0.88", "O 75 (In2GaZn) 3.41 -2.30 2.10 1.87 2.25 0.67", "O 93 (In2GaZn) 3.44 2.00 1.76 1.58 1.91 0.85", "O 130 (In2Zn, was In3Zn) 3.54 1.29 2.02 1.79 2.19 0.64", "In 11 (6 O) 3.57 -78 114 112 120 0.55", "Ga 28 (4 O) 3.60 28.2 26.8 27.2 27.9 0.12", "O 115 (InGaZn2) 3.66 -2.08 -1.85 -1.79 -1.90 0.71", "O 109 (Zn4) 3.94 1.69 1.63 1.55 1.67 0.96"]}, "run_times": ["r²SCAN ground state, with core levels and field gradients, in VASP, 2 runs (168 to 169 atoms): 558 to 1,333 s each on 16 vCPUs (AMD EPYC, Intel Xeon).", "LAK ground state, with core levels and field gradients, in VASP (169 atoms): 1,015 s on 16 vCPUs (Intel Xeon).", "HSE06 ground state, with core levels and field gradients, in VASP (169 atoms): 3,236 s on 16 vCPUs (Intel Xeon)."]}